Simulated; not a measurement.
{"material": "amorphous Sm₀.₇Si₀.₃O₁.₆₅ on 4H-SiC", "family": "amorphous insulators on GaN and silicon carbide", "design": {"channel": "4H-SiC", "host": "Sm", "guest": "Si", "share": 0.3, "nitrogen": 0}, "what": "one periodic stack of amorphous Sm₀.₇Si₀.₃O₁.₆₅ and 4H-SiC(0001), with two interfaces", "formula": "Sm26C120H24O73Si131", "method": "Quenched from the melt with the learned potential PET-MAD, and partly relaxed in r²SCAN (our DFT code) with the channel's inner planes held. The barriers use this stack's line-up, HSE06 edges for the channel, and dielectric-dependent PBE0 edges for the vibrating glass. The channel is two mirrored halves, whose backs are capped with hydrogen and face each other across a gap.", "check_against_measurements": {"summary": "Barriers for holes were compared with 18 photoemission values from three groups, mostly of simple oxides on GaN. A change of insulator within one group's values was 0.63 eV off, against 1.03 eV for predicting no change, but among the metal oxides alone it was hardly better than predicting no change. Barriers for electrons failed the same check (1.6 eV off, no better than no change), and oxynitrides, the interface's own dipole and the other properties are unchecked.", "properties": {"barrier for holes": {"bar": "missed, with an error in a change of 0.63 eV, where 0.5 was allowed and predicting no change gives 1.03", "least_change_taken_as_resolved": "0.65 eV"}}, "failed": {"barrier for electrons": "an error in a change of 1.63 eV, against a bar of 0.50 and 1.60 for predicting no change"}}, "known_limit": "Against 12 measured cases on GaN and SiC, ten of this method's conduction edges were within about 0.8 eV, as often high as low. MgO's was about 3 eV too low, and that of an oxide of Al and Ti 1.5 eV too high. So a change in the barrier for electrons between insulators was no better than predicting none. Where our DFT code holds a lanthanide's 4f shell in the core, it uses pslibrary's PAW files with an added f projector. That projector was set by agreement with VASP, so a repeat in VASP isn't wholly independent.", "caveats": ["The learned potential treated Sm as Y. DFT has Sm with its 4f shell in the core, so the edges leave out any 4f levels.", "By our own rule, a cell is partly crystallised if its cations' strongest Bragg peak is over half a perfect crystal's. Glassy ones have 0.15 to 0.4 of it, and some lie between.", "The hybrid's gaps of these glasses can miss those of real films by about 2 eV either way. Silica's is 9.9 eV against a measured 8.9 (Afanas'ev and Stesmans, 2000), and MgO's barriers on GaN are 2.3 eV for holes and 0.1 for electrons, against a measured 1.2 and 2.8 (Supardan and colleagues, 2019)."], "quench_ps": 13.8, "partly_crystallised": false, "strongest_bragg_peak_of_the_cations": 0.278, "barriers_ev": {"electrons": 1.09, "holes": 1.877}, "r2scan_gap_at_one_k_point_ev": 2.783, "largest_force_left_ev_angstrom": 0.08, "structure_from_learned_potential": {"lattice_angstrom": [[9.228, 5.328, 0.0], [-9.228, 5.328, 0.0], [0.0, 0.0, 45.285]], "sites_fractional": [["Si", 0.0023, 0.4974, 0.6049], ["Si", 0.1677, 0.831, 0.6046], ["Si", 0.0052, 0.0024, 0.6052], ["Si", 0.1639, 0.3302, 0.6047], ["Si", 0.3327, 0.666, 0.6063], ["Si", 0.3345, 0.1679, 0.605], ["Si", 0.5015, 0.5035, 0.607], ["Si", 0.6702, 0.8367, 0.6072], ["Si", 0.5011, 0.0032, 0.6043], ["Si", 0.6684, 0.3367, 0.6041], ["Si", 0.8365, 0.6694, 0.608], ["Si", 0.8324, 0.1664, 0.6025], ["C", 0.1674, 0.6649, 0.591], ["C", 0.3342, 0.0007, 0.5914], ["C", 0.1696, 0.1679, 0.5906], ["C", 0.3336, 0.4997, 0.5923], ["C", 0.5014, 0.8351, 0.5927], ["C", 0.5017, 0.3368, 0.5921], ["C", 0.6689, 0.6687, 0.593], ["C", 0.8353, 0.0005, 0.5917], ["C", 0.6661, 0.1685, 0.5902], ["C", 0.8357, 0.5026, 0.5924], ["C", 0.001, 0.8327, 0.5919], ["C", 0.9993, 0.3314, 0.5903], ["Si", 0.1668, 0.6662, 0.5495], ["Si", 0.3333, 1.0, 0.5494], ["Si", 0.1671, 0.1668, 0.5494], ["Si", 0.3337, 0.5001, 0.5501], ["Si", 0.5001, 0.8334, 0.5501], ["Si", 0.5002, 0.3345, 0.5498], ["Si", 0.6671, 0.667, 0.5505], ["Si", 0.8335, 0.9995, 0.5496], ["Si", 0.6662, 0.1669, 0.5488], ["Si", 0.8338, 0.5011, 0.5499], ["Si", 0.9996, 0.8327, 0.55], ["Si", 0.0001, 0.3331, 0.549], ["C", 0.1667, 0.5, 0.5358], ["C", 0.3333, 0.8333, 0.5358], ["C", 0.1667, 1.0, 0.5358], ["C", 0.3333, 0.3333, 0.5358], ["C", 0.5, 0.6667, 0.5358], ["C", 0.5, 0.1667, 0.5358], ["C", 0.6667, 0.5, 0.5358], ["C", 0.8333, 0.8333, 0.5358], ["C", 0.6667, 1.0, 0.5358], ["C", 0.8333, 0.3333, 0.5358], ["C", 0.0, 0.6667, 0.5358], ["C", 0.0, 0.1667, 0.5358], ["Si", 0.1667, 0.5, 0.4939], ["Si", 0.3333, 0.8333, 0.4939], ["Si", 0.1667, 1.0, 0.4939], ["Si", 0.3333, 0.3333, 0.4939], ["Si", 0.5, 0.6667, 0.4939], ["Si", 0.5, 0.1667, 0.4939], ["Si", 0.6667, 0.5, 0.4939], ["Si", 0.8333, 0.8333, 0.4939], ["Si", 0.6667, 1.0, 0.4939], ["Si", 0.8333, 0.3333, 0.4939], ["Si", 0.0, 0.6667, 0.4939], ["Si", 0.0, 0.1667, 0.4939], ["C", 0.1667, 0.6667, 0.48], ["C", 0.3333, 0.0, 0.48], ["C", 0.1667, 0.1667, 0.48], ["C", 0.3333, 0.5, 0.48], ["C", 0.5, 0.8333, 0.48], ["C", 0.5, 0.3333, 0.48], ["C", 0.6667, 0.6667, 0.48], ["C", 0.8333, 0.0, 0.48], ["C", 0.6667, 0.1667, 0.48], ["C", 0.8333, 0.5, 0.48], ["C", 0.0, 0.8333, 0.48], ["C", 0.0, 0.3333, 0.48], ["Si", 0.1667, 0.6667, 0.4383], ["Si", 0.3333, 0.0, 0.4383], ["Si", 0.1667, 0.1667, 0.4383], ["Si", 0.3333, 0.5, 0.4383], ["Si", 0.5, 0.8333, 0.4383], ["Si", 0.5, 0.3333, 0.4383], ["Si", 0.6667, 0.6667, 0.4383], ["Si", 0.8333, 0.0, 0.4383], ["Si", 0.6667, 0.1667, 0.4383], ["Si", 0.8333, 0.5, 0.4383], ["Si", 0.0, 0.8333, 0.4383], ["Si", 0.0, 0.3333, 0.4383], ["C", 1.0, 0.5, 0.4246], ["C", 0.1667, 0.8333, 0.4246], ["C", 0.0, 0.0, 0.4246], ["C", 0.1667, 0.3333, 0.4246], ["C", 0.3333, 0.6667, 0.4246], ["C", 0.3333, 0.1667, 0.4246], ["C", 0.5, 0.5, 0.4246], ["C", 0.6667, 0.8333, 0.4246], ["C", 0.5, 1.0, 0.4246], ["C", 0.6667, 0.3333, 0.4246], ["C", 0.8333, 0.6667, 0.4246], ["C", 0.8333, 0.1667, 0.4246], ["Si", 1.0, 0.5, 0.3827], ["Si", 0.1667, 0.8333, 0.3827], ["Si", 0.0, 0.0, 0.3827], ["Si", 0.1667, 0.3333, 0.3827], ["Si", 0.3333, 0.6667, 0.3827], ["Si", 0.3333, 0.1667, 0.3827], ["Si", 0.5, 0.5, 0.3827], ["Si", 0.6667, 0.8333, 0.3827], ["Si", 0.5, 1.0, 0.3827], ["Si", 0.6667, 0.3333, 0.3827], ["Si", 0.8333, 0.6667, 0.3827], ["Si", 0.8333, 0.1667, 0.3827], ["C", 0.1667, 0.6667, 0.3688], ["C", 0.3333, 0.0, 0.3688], ["C", 0.1667, 0.1667, 0.3688], ["C", 0.3333, 0.5, 0.3688], ["C", 0.5, 0.8333, 0.3688], ["C", 0.5, 0.3333, 0.3688], ["C", 0.6667, 0.6667, 0.3688], ["C", 0.8333, 0.0, 0.3688], ["C", 0.6667, 0.1667, 0.3688], ["C", 0.8333, 0.5, 0.3688], ["C", 0.0, 0.8333, 0.3688], ["C", 0.0, 0.3333, 0.3688], ["H", 0.1667, 0.6667, 0.3452], ["H", 0.3333, 0.0, 0.3452], ["H", 0.1667, 0.1667, 0.3452], ["H", 0.3333, 0.5, 0.3452], ["H", 0.5, 0.8333, 0.3452], ["H", 0.5, 0.3333, 0.3452], ["H", 0.6667, 0.6667, 0.3452], ["H", 0.8333, 0.0, 0.3452], ["H", 0.6667, 0.1667, 0.3452], ["H", 0.8333, 0.5, 0.3452], ["H", 0.0, 0.8333, 0.3452], ["H", 0.0, 0.3333, 0.3452], ["Si", 0.9965, 0.5015, 0.9998], ["Si", 0.1704, 0.8323, 0.9986], ["Si", 0.0021, 0.0007, 0.0002], ["Si", 0.1696, 0.3408, 0.9985], ["Si", 0.3387, 0.6687, 0.9991], ["Si", 0.3339, 0.1703, 0.9985], ["Si", 0.5022, 0.5021, 0.9992], ["Si", 0.67, 0.8355, 0.0025], ["Si", 0.5052, 0.0049, 0.9994], ["Si", 0.6656, 0.333, 0.0024], ["Si", 0.8342, 0.6717, 0.0002], ["Si", 0.8353, 0.169, 0.0016], ["C", 0.1685, 0.6657, 0.0131], ["C", 0.3367, 0.0028, 0.0124], ["C", 0.1667, 0.1699, 0.0126], ["C", 0.3363, 0.5026, 0.0139], ["C", 0.5029, 0.8376, 0.0133], ["C", 0.4996, 0.3342, 0.0139], ["C", 0.6683, 0.6683, 0.0146], ["C", 0.837, 0.0027, 0.0146], ["C", 0.668, 0.1675, 0.0153], ["C", 0.8317, 0.5037, 0.0138], ["C", 0.0032, 0.8346, 0.0136], ["C", 0.0013, 0.3365, 0.0135], ["Si", 0.1671, 0.6662, 0.0551], ["Si", 0.3341, 0.0006, 0.0549], ["Si", 0.1667, 0.1674, 0.055], ["Si", 0.3335, 0.5003, 0.0553], ["Si", 0.4999, 0.834, 0.0556], ["Si", 0.4993, 0.3332, 0.0556], ["Si", 0.6667, 0.6664, 0.056], ["Si", 0.8344, 0.0007, 0.0561], ["Si", 0.6662, 0.1663, 0.0563], ["Si", 0.8332, 0.5012, 0.0558], ["Si", 0.0007, 0.8335, 0.0555], ["Si", 0.0009, 0.3343, 0.0554], ["C", 0.1667, 0.5, 0.0694], ["C", 0.3333, 0.8333, 0.0694], ["C", 0.1667, 1.0, 0.0694], ["C", 0.3333, 0.3333, 0.0694], ["C", 0.5, 0.6667, 0.0694], ["C", 0.5, 0.1667, 0.0694], ["C", 0.6667, 0.5, 0.0694], ["C", 0.8333, 0.8333, 0.0694], ["C", 0.6667, 1.0, 0.0694], ["C", 0.8333, 0.3333, 0.0694], ["C", 0.0, 0.6667, 0.0694], ["C", 0.0, 0.1667, 0.0694], ["Si", 0.1667, 0.5, 0.1112], ["Si", 0.3333, 0.8333, 0.1112], ["Si", 0.1667, 1.0, 0.1112], ["Si", 0.3333, 0.3333, 0.1112], ["Si", 0.5, 0.6667, 0.1112], ["Si", 0.5, 0.1667, 0.1112], ["Si", 0.6667, 0.5, 0.1112], ["Si", 0.8333, 0.8333, 0.1112], ["Si", 0.6667, 1.0, 0.1112], ["Si", 0.8333, 0.3333, 0.1112], ["Si", 0.0, 0.6667, 0.1112], ["Si", 0.0, 0.1667, 0.1112], ["C", 0.1667, 0.6667, 0.1251], ["C", 0.3333, 0.0, 0.1251], ["C", 0.1667, 0.1667, 0.1251], ["C", 0.3333, 0.5, 0.1251], ["C", 0.5, 0.8333, 0.1251], ["C", 0.5, 0.3333, 0.1251], ["C", 0.6667, 0.6667, 0.1251], ["C", 0.8333, 0.0, 0.1251], ["C", 0.6667, 0.1667, 0.1251], ["C", 0.8333, 0.5, 0.1251], ["C", 0.0, 0.8333, 0.1251], ["C", 0.0, 0.3333, 0.1251], ["Si", 0.1667, 0.6667, 0.1668], ["Si", 0.3333, 0.0, 0.1668], ["Si", 0.1667, 0.1667, 0.1668], ["Si", 0.3333, 0.5, 0.1668], ["Si", 0.5, 0.8333, 0.1668], ["Si", 0.5, 0.3333, 0.1668], ["Si", 0.6667, 0.6667, 0.1668], ["Si", 0.8333, 0.0, 0.1668], ["Si", 0.6667, 0.1667, 0.1668], ["Si", 0.8333, 0.5, 0.1668], ["Si", 0.0, 0.8333, 0.1668], ["Si", 0.0, 0.3333, 0.1668], ["C", 1.0, 0.5, 0.1806], ["C", 0.1667, 0.8333, 0.1806], ["C", 0.0, 0.0, 0.1806], ["C", 0.1667, 0.3333, 0.1806], ["C", 0.3333, 0.6667, 0.1806], ["C", 0.3333, 0.1667, 0.1806], ["C", 0.5, 0.5, 0.1806], ["C", 0.6667, 0.8333, 0.1806], ["C", 0.5, 1.0, 0.1806], ["C", 0.6667, 0.3333, 0.1806], ["C", 0.8333, 0.6667, 0.1806], ["C", 0.8333, 0.1667, 0.1806], ["Si", 1.0, 0.5, 0.2224], ["Si", 0.1667, 0.8333, 0.2224], ["Si", 0.0, 0.0, 0.2224], ["Si", 0.1667, 0.3333, 0.2224], ["Si", 0.3333, 0.6667, 0.2224], ["Si", 0.3333, 0.1667, 0.2224], ["Si", 0.5, 0.5, 0.2224], ["Si", 0.6667, 0.8333, 0.2224], ["Si", 0.5, 1.0, 0.2224], ["Si", 0.6667, 0.3333, 0.2224], ["Si", 0.8333, 0.6667, 0.2224], ["Si", 0.8333, 0.1667, 0.2224], ["C", 0.1667, 0.6667, 0.2363], ["C", 0.3333, 0.0, 0.2363], ["C", 0.1667, 0.1667, 0.2363], ["C", 0.3333, 0.5, 0.2363], ["C", 0.5, 0.8333, 0.2363], ["C", 0.5, 0.3333, 0.2363], ["C", 0.6667, 0.6667, 0.2363], ["C", 0.8333, 0.0, 0.2363], ["C", 0.6667, 0.1667, 0.2363], ["C", 0.8333, 0.5, 0.2363], ["C", 0.0, 0.8333, 0.2363], ["C", 0.0, 0.3333, 0.2363], ["H", 0.1667, 0.6667, 0.26], ["H", 0.3333, 0.0, 0.26], ["H", 0.1667, 0.1667, 0.26], ["H", 0.3333, 0.5, 0.26], ["H", 0.5, 0.8333, 0.26], ["H", 0.5, 0.3333, 0.26], ["H", 0.6667, 0.6667, 0.26], ["H", 0.8333, 0.0, 0.26], ["H", 0.6667, 0.1667, 0.26], ["H", 0.8333, 0.5, 0.26], ["H", 0.0, 0.8333, 0.26], ["H", 0.0, 0.3333, 0.26], ["O", 0.1762, 0.3604, 0.9627], ["O", 0.7749, 0.8761, 0.8278], ["Sm", 0.7163, 0.5127, 0.6822], ["O", 0.7571, 0.6463, 0.8669], ["Sm", 0.2171, 0.4866, 0.7429], ["O", 0.604, 0.4233, 0.9042], ["O", 0.327, 0.1763, 0.9627], ["O", 0.706, 0.1993, 0.6887], ["O", 0.1569, 0.2544, 0.7418], ["O", 0.7232, 0.2385, 0.9175], ["Sm", 0.0092, 0.667, 0.7392], ["Sm", 0.8812, 0.6132, 0.8209], ["O", 0.2846, 0.1428, 0.6998], ["O", 0.768, 0.5323, 0.7319], ["Sm", 0.351, 0.5932, 0.8646], ["O", 0.8153, 0.2204, 0.8292], ["O", 0.3487, 0.8039, 0.8489], ["Sm", 0.8218, 0.054, 0.7929], ["O", 0.4994, 0.5041, 0.6441], ["Sm", 0.9074, 0.8955, 0.8721], ["O", 0.9803, 0.9765, 0.9633], ["O", 0.1923, 0.4222, 0.8984], ["Si", 0.993, 0.1182, 0.7359], ["O", 0.2362, 0.7087, 0.7366], ["O", 0.4931, 0.439, 0.7042], ["O", 0.3387, 0.1693, 0.6411], ["Sm", 0.1334, 0.7425, 0.8735], ["O", 0.4688, 0.7034, 0.7251], ["O", 0.4741, 0.4456, 0.8598], ["Si", 0.6039, 0.5468, 0.8828], ["O", 0.8714, 0.1596, 0.7483], ["Si", 0.6569, 0.2004, 0.824], ["Sm", 0.4385, 0.2196, 0.8715], ["O", 0.4823, 0.9517, 0.7462], ["Si", 0.139, 0.2148, 0.8368], ["O", 0.7887, 0.8485, 0.9165], ["O", 0.1748, 0.8302, 0.9633], ["Sm", 0.4632, 0.4282, 0.8115], ["Sm", 0.529, 0.7995, 0.926], ["O", 0.5698, 0.2318, 0.7481], ["Sm", 0.344, 0.3681, 0.9312], ["O", 0.2032, 0.4622, 0.6938], ["Sm", 0.3051, 0.9923, 0.6733], ["O", 0.0174, 0.5471, 0.8443], ["O", 0.6701, 0.3231, 0.6417], ["Sm", 0.2291, 0.991, 0.9286], ["O", 0.3347, 0.0653, 0.7748], ["O", 0.6039, 0.1005, 0.7932], ["O", 0.8388, 0.669, 0.6445], ["Si", 0.4612, 0.9391, 0.8691], ["O", 0.5166, 0.6142, 0.901], ["O", 0.6358, 0.341, 0.8237], ["O", 0.9986, 0.7411, 0.7823], ["Sm", 0.6298, 0.638, 0.7437], ["Sm", 0.5111, 0.6958, 0.6738], ["Si", 0.651, 0.7453, 0.8082], ["O", 0.0336, 0.8356, 0.8392], ["O", 0.5366, 0.0263, 0.9615], ["Sm", 0.1586, 0.5425, 0.9338], ["O", 0.5084, 0.5023, 0.9639], ["O", 0.8095, 0.1697, 0.6395], ["O", 0.9725, 0.9811, 0.7556], ["Sm", 0.9249, 0.8808, 0.6781], ["O", 0.1469, 0.3159, 0.6406], ["O", 0.0475, 0.8502, 0.9015], ["Sm", 0.3124, 0.3224, 0.6715], ["O", 0.7156, 0.7173, 0.6968], ["Sm", 0.9855, 0.3039, 0.6739], ["O", 0.6706, 0.3143, 0.966], ["Sm", 0.9908, 0.3555, 0.8678], ["O", 0.8174, 0.1654, 0.9654], ["O", 0.6573, 0.8229, 0.7768], ["O", 0.4189, 0.4596, 0.7652], ["Sm", 0.1443, 0.6479, 0.6732], ["Si", 0.4, 0.8099, 0.7255], ["O", 0.542, 0.0944, 0.8492], ["O", 0.9688, 0.0983, 0.6999], ["O", 0.5199, 0.0365, 0.642], ["Si", 0.6855, 0.1791, 0.9501], ["O", 0.9879, 0.5222, 0.9023], ["Si", 0.8313, 0.84, 0.9495], ["O", 0.3088, 0.7124, 0.9041], ["O", 0.0481, 0.1322, 0.8069], ["O", 0.08, 0.8092, 0.6961], ["O", 0.282, 0.1922, 0.8334], ["O", 0.8302, 0.6901, 0.9623], ["Sm", 0.8028, 0.3251, 0.7334], ["O", 0.0144, 0.0074, 0.6406], ["O", 0.024, 0.1424, 0.8638], ["O", 0.4928, 0.6499, 0.8232], ["Sm", 0.1104, 0.9639, 0.7955], ["O", 0.3634, 0.9871, 0.8896], ["O", 0.5841, 0.9221, 0.8855], ["Sm", 0.8092, 0.4839, 0.9291], ["O", 0.9751, 0.4998, 0.9642], ["O", 0.6728, 0.8417, 0.6432], ["Si", 0.49, 0.0807, 0.7662], ["O", 0.6853, 0.614, 0.7984], ["O", 0.1782, 0.8266, 0.6405], ["Si", 0.6706, 0.1767, 0.6544], ["O", 0.0059, 0.466, 0.7552], ["O", 0.9361, 0.4756, 0.696], ["O", 0.0085, 0.4844, 0.6405], ["O", 0.2892, 0.1887, 0.9038], ["O", 0.6887, 0.8373, 0.9661], ["O", 0.1955, 0.3889, 0.8365], ["Sm", 0.3775, 0.2638, 0.7387], ["O", 0.3566, 0.679, 0.9633], ["O", 0.3326, 0.6651, 0.6424], ["O", 0.3909, 0.8464, 0.691]]}, "structure_after_r2scan": {"lattice_angstrom": [[9.228, 5.328, 0.0], [-9.228, 5.328, 0.0], [0.0, 0.0, 45.285]], "sites_fractional": [["Si", 0.9994, 0.4955, 0.6048], ["Si", 0.1664, 0.8294, 0.6045], ["Si", 0.0042, 0.0026, 0.6053], ["Si", 0.1624, 0.33, 0.6036], ["Si", 0.3323, 0.6639, 0.6057], ["Si", 0.3345, 0.1653, 0.6041], ["Si", 0.5018, 0.5016, 0.606], ["Si", 0.6709, 0.8357, 0.6063], ["Si", 0.4995, 0.9994, 0.6029], ["Si", 0.667, 0.3339, 0.6028], ["Si", 0.8357, 0.6677, 0.6074], ["Si", 0.8311, 0.1643, 0.6014], ["C", 0.1662, 0.6633, 0.5911], ["C", 0.333, 0.9979, 0.5907], ["C", 0.1693, 0.167, 0.5904], ["C", 0.3335, 0.4985, 0.5916], ["C", 0.5009, 0.8327, 0.592], ["C", 0.501, 0.3347, 0.5913], ["C", 0.6686, 0.6675, 0.5923], ["C", 0.8351, 0.9997, 0.5909], ["C", 0.6649, 0.1662, 0.5893], ["C", 0.8341, 0.5007, 0.5918], ["C", 0.0005, 0.8326, 0.5918], ["C", 0.9975, 0.3306, 0.5897], ["Si", 0.1665, 0.6658, 0.5496], ["Si", 0.3328, 0.9993, 0.5492], ["Si", 0.1671, 0.1665, 0.5493], ["Si", 0.3336, 0.4998, 0.5499], ["Si", 0.5, 0.8328, 0.5499], ["Si", 0.5, 0.3341, 0.5495], ["Si", 0.6672, 0.6668, 0.5503], ["Si", 0.8337, 0.9993, 0.5494], ["Si", 0.6661, 0.1666, 0.5484], ["Si", 0.8336, 0.5008, 0.5498], ["Si", 0.9996, 0.8328, 0.5501], ["Si", 0.9997, 0.333, 0.5488], ["C", 0.1667, 0.5, 0.5358], ["C", 0.3333, 0.8333, 0.5358], ["C", 0.1667, 1.0, 0.5358], ["C", 0.3333, 0.3333, 0.5358], ["C", 0.5, 0.6667, 0.5358], ["C", 0.5, 0.1667, 0.5358], ["C", 0.6667, 0.5, 0.5358], ["C", 0.8333, 0.8333, 0.5358], ["C", 0.6667, 1.0, 0.5358], ["C", 0.8333, 0.3333, 0.5358], ["C", 0.0, 0.6667, 0.5358], ["C", 0.0, 0.1667, 0.5358], ["Si", 0.1667, 0.5, 0.4939], ["Si", 0.3333, 0.8333, 0.4939], ["Si", 0.1667, 1.0, 0.4939], ["Si", 0.3333, 0.3333, 0.4939], ["Si", 0.5, 0.6667, 0.4939], ["Si", 0.5, 0.1667, 0.4939], ["Si", 0.6667, 0.5, 0.4939], ["Si", 0.8333, 0.8333, 0.4939], ["Si", 0.6667, 1.0, 0.4939], ["Si", 0.8333, 0.3333, 0.4939], ["Si", 0.0, 0.6667, 0.4939], ["Si", 0.0, 0.1667, 0.4939], ["C", 0.1667, 0.6667, 0.48], ["C", 0.3333, 0.0, 0.48], ["C", 0.1667, 0.1667, 0.48], ["C", 0.3333, 0.5, 0.48], ["C", 0.5, 0.8333, 0.48], ["C", 0.5, 0.3333, 0.48], ["C", 0.6667, 0.6667, 0.48], ["C", 0.8333, 0.0, 0.48], ["C", 0.6667, 0.1667, 0.48], ["C", 0.8333, 0.5, 0.48], ["C", 0.0, 0.8333, 0.48], ["C", 0.0, 0.3333, 0.48], ["Si", 0.1667, 0.6667, 0.4383], ["Si", 0.3333, 0.0, 0.4383], ["Si", 0.1667, 0.1667, 0.4383], ["Si", 0.3333, 0.5, 0.4383], ["Si", 0.5, 0.8333, 0.4383], ["Si", 0.5, 0.3333, 0.4383], ["Si", 0.6667, 0.6667, 0.4383], ["Si", 0.8333, 0.0, 0.4383], ["Si", 0.6667, 0.1667, 0.4383], ["Si", 0.8333, 0.5, 0.4383], ["Si", 0.0, 0.8333, 0.4383], ["Si", 0.0, 0.3333, 0.4383], ["C", 1.0, 0.5, 0.4246], ["C", 0.1667, 0.8333, 0.4246], ["C", 0.0, 0.0, 0.4246], ["C", 0.1667, 0.3333, 0.4246], ["C", 0.3333, 0.6667, 0.4246], ["C", 0.3333, 0.1667, 0.4246], ["C", 0.5, 0.5, 0.4246], ["C", 0.6667, 0.8333, 0.4246], ["C", 0.5, 1.0, 0.4246], ["C", 0.6667, 0.3333, 0.4246], ["C", 0.8333, 0.6667, 0.4246], ["C", 0.8333, 0.1667, 0.4246], ["Si", 1.0, 0.5, 0.3827], ["Si", 0.1667, 0.8333, 0.3827], ["Si", 0.0, 0.0, 0.3827], ["Si", 0.1667, 0.3333, 0.3827], ["Si", 0.3333, 0.6667, 0.3827], ["Si", 0.3333, 0.1667, 0.3827], ["Si", 0.5, 0.5, 0.3827], ["Si", 0.6667, 0.8333, 0.3827], ["Si", 0.5, 1.0, 0.3827], ["Si", 0.6667, 0.3333, 0.3827], ["Si", 0.8333, 0.6667, 0.3827], ["Si", 0.8333, 0.1667, 0.3827], ["C", 0.1667, 0.6667, 0.3688], ["C", 0.3333, 0.0, 0.3688], ["C", 0.1667, 0.1667, 0.3688], ["C", 0.3333, 0.5, 0.3688], ["C", 0.5, 0.8333, 0.3688], ["C", 0.5, 0.3333, 0.3688], ["C", 0.6667, 0.6667, 0.3688], ["C", 0.8333, 0.0, 0.3688], ["C", 0.6667, 0.1667, 0.3688], ["C", 0.8333, 0.5, 0.3688], ["C", 0.0, 0.8333, 0.3688], ["C", 0.0, 0.3333, 0.3688], ["H", 0.1667, 0.6667, 0.3452], ["H", 0.3333, 0.0, 0.3452], ["H", 0.1667, 0.1667, 0.3452], ["H", 0.3333, 0.5, 0.3452], ["H", 0.5, 0.8333, 0.3452], ["H", 0.5, 0.3333, 0.3452], ["H", 0.6667, 0.6667, 0.3452], ["H", 0.8333, 0.0, 0.3452], ["H", 0.6667, 0.1667, 0.3452], ["H", 0.8333, 0.5, 0.3452], ["H", 0.0, 0.8333, 0.3452], ["H", 0.0, 0.3333, 0.3452], ["Si", 0.9915, 0.4998, 0.0008], ["Si", 0.1675, 0.8274, 0.9996], ["Si", 0.0003, 0.0, 0.0008], ["Si", 0.1666, 0.3382, 0.9997], ["Si", 0.3367, 0.6666, 0.0], ["Si", 0.3315, 0.1681, 0.9989], ["Si", 0.5017, 0.5007, 0.9993], ["Si", 0.6674, 0.8348, 0.0035], ["Si", 0.5038, 0.0035, 0.9994], ["Si", 0.6631, 0.3308, 0.0021], ["Si", 0.8319, 0.6718, 0.0015], ["Si", 0.8341, 0.1682, 0.0017], ["C", 0.166, 0.6623, 0.014], ["C", 0.3346, 0.0005, 0.0124], ["C", 0.165, 0.1681, 0.0131], ["C", 0.3354, 0.5006, 0.0141], ["C", 0.5008, 0.8368, 0.0138], ["C", 0.4981, 0.3321, 0.0139], ["C", 0.6658, 0.6676, 0.0152], ["C", 0.8357, 0.0025, 0.0149], ["C", 0.6667, 0.1666, 0.0151], ["C", 0.8273, 0.5022, 0.0143], ["C", 0.0023, 0.8342, 0.014], ["C", 0.9987, 0.3352, 0.0141], ["Si", 0.1666, 0.6653, 0.0555], ["Si", 0.334, 0.0003, 0.0549], ["Si", 0.1663, 0.1669, 0.0552], ["Si", 0.3336, 0.4999, 0.0554], ["Si", 0.4996, 0.834, 0.0557], ["Si", 0.4992, 0.3329, 0.0555], ["Si", 0.6661, 0.666, 0.0562], ["Si", 0.8344, 0.0009, 0.0562], ["Si", 0.666, 0.1661, 0.0562], ["Si", 0.832, 0.5007, 0.056], ["Si", 0.0006, 0.8335, 0.0557], ["Si", 0.0003, 0.3339, 0.0556], ["C", 0.1667, 0.5, 0.0694], ["C", 0.3333, 0.8333, 0.0694], ["C", 0.1667, 1.0, 0.0694], ["C", 0.3333, 0.3333, 0.0694], ["C", 0.5, 0.6667, 0.0694], ["C", 0.5, 0.1667, 0.0694], ["C", 0.6667, 0.5, 0.0694], ["C", 0.8333, 0.8333, 0.0694], ["C", 0.6667, 1.0, 0.0694], ["C", 0.8333, 0.3333, 0.0694], ["C", 0.0, 0.6667, 0.0694], ["C", 0.0, 0.1667, 0.0694], ["Si", 0.1667, 0.5, 0.1112], ["Si", 0.3333, 0.8333, 0.1112], ["Si", 0.1667, 1.0, 0.1112], ["Si", 0.3333, 0.3333, 0.1112], ["Si", 0.5, 0.6667, 0.1112], ["Si", 0.5, 0.1667, 0.1112], ["Si", 0.6667, 0.5, 0.1112], ["Si", 0.8333, 0.8333, 0.1112], ["Si", 0.6667, 1.0, 0.1112], ["Si", 0.8333, 0.3333, 0.1112], ["Si", 0.0, 0.6667, 0.1112], ["Si", 0.0, 0.1667, 0.1112], ["C", 0.1667, 0.6667, 0.1251], ["C", 0.3333, 0.0, 0.1251], ["C", 0.1667, 0.1667, 0.1251], ["C", 0.3333, 0.5, 0.1251], ["C", 0.5, 0.8333, 0.1251], ["C", 0.5, 0.3333, 0.1251], ["C", 0.6667, 0.6667, 0.1251], ["C", 0.8333, 0.0, 0.1251], ["C", 0.6667, 0.1667, 0.1251], ["C", 0.8333, 0.5, 0.1251], ["C", 0.0, 0.8333, 0.1251], ["C", 0.0, 0.3333, 0.1251], ["Si", 0.1667, 0.6667, 0.1668], ["Si", 0.3333, 0.0, 0.1668], ["Si", 0.1667, 0.1667, 0.1668], ["Si", 0.3333, 0.5, 0.1668], ["Si", 0.5, 0.8333, 0.1668], ["Si", 0.5, 0.3333, 0.1668], ["Si", 0.6667, 0.6667, 0.1668], ["Si", 0.8333, 0.0, 0.1668], ["Si", 0.6667, 0.1667, 0.1668], ["Si", 0.8333, 0.5, 0.1668], ["Si", 0.0, 0.8333, 0.1668], ["Si", 0.0, 0.3333, 0.1668], ["C", 1.0, 0.5, 0.1806], ["C", 0.1667, 0.8333, 0.1806], ["C", 0.0, 0.0, 0.1806], ["C", 0.1667, 0.3333, 0.1806], ["C", 0.3333, 0.6667, 0.1806], ["C", 0.3333, 0.1667, 0.1806], ["C", 0.5, 0.5, 0.1806], ["C", 0.6667, 0.8333, 0.1806], ["C", 0.5, 1.0, 0.1806], ["C", 0.6667, 0.3333, 0.1806], ["C", 0.8333, 0.6667, 0.1806], ["C", 0.8333, 0.1667, 0.1806], ["Si", 1.0, 0.5, 0.2224], ["Si", 0.1667, 0.8333, 0.2224], ["Si", 0.0, 0.0, 0.2224], ["Si", 0.1667, 0.3333, 0.2224], ["Si", 0.3333, 0.6667, 0.2224], ["Si", 0.3333, 0.1667, 0.2224], ["Si", 0.5, 0.5, 0.2224], ["Si", 0.6667, 0.8333, 0.2224], ["Si", 0.5, 1.0, 0.2224], ["Si", 0.6667, 0.3333, 0.2224], ["Si", 0.8333, 0.6667, 0.2224], ["Si", 0.8333, 0.1667, 0.2224], ["C", 0.1667, 0.6667, 0.2363], ["C", 0.3333, 0.0, 0.2363], ["C", 0.1667, 0.1667, 0.2363], ["C", 0.3333, 0.5, 0.2363], ["C", 0.5, 0.8333, 0.2363], ["C", 0.5, 0.3333, 0.2363], ["C", 0.6667, 0.6667, 0.2363], ["C", 0.8333, 0.0, 0.2363], ["C", 0.6667, 0.1667, 0.2363], ["C", 0.8333, 0.5, 0.2363], ["C", 0.0, 0.8333, 0.2363], ["C", 0.0, 0.3333, 0.2363], ["H", 0.1667, 0.6667, 0.26], ["H", 0.3333, 0.0, 0.26], ["H", 0.1667, 0.1667, 0.26], ["H", 0.3333, 0.5, 0.26], ["H", 0.5, 0.8333, 0.26], ["H", 0.5, 0.3333, 0.26], ["H", 0.6667, 0.6667, 0.26], ["H", 0.8333, 0.0, 0.26], ["H", 0.6667, 0.1667, 0.26], ["H", 0.8333, 0.5, 0.26], ["H", 0.0, 0.8333, 0.26], ["H", 0.0, 0.3333, 0.26], ["O", 0.1671, 0.352, 0.964], ["O", 0.7419, 0.8428, 0.831], ["Sm", 0.7174, 0.4954, 0.681], ["O", 0.7399, 0.6166, 0.8719], ["Sm", 0.2078, 0.4663, 0.7455], ["O", 0.568, 0.3949, 0.9059], ["O", 0.3227, 0.1711, 0.9632], ["O", 0.6897, 0.187, 0.6871], ["O", 0.1328, 0.2237, 0.7453], ["O", 0.7255, 0.2273, 0.9161], ["Sm", 0.9982, 0.6511, 0.7398], ["Sm", 0.8544, 0.5737, 0.823], ["O", 0.2462, 0.1197, 0.6978], ["O", 0.7549, 0.5018, 0.7338], ["Sm", 0.3153, 0.5658, 0.8633], ["O", 0.7816, 0.2003, 0.833], ["O", 0.324, 0.7834, 0.8483], ["Sm", 0.7872, 0.0331, 0.7976], ["O", 0.5029, 0.501, 0.6427], ["Sm", 0.8856, 0.8795, 0.8729], ["O", 0.9789, 0.977, 0.9635], ["O", 0.1595, 0.3991, 0.8988], ["Si", 0.9726, 0.0864, 0.7375], ["O", 0.2263, 0.687, 0.733], ["O", 0.4908, 0.4171, 0.7034], ["O", 0.343, 0.1636, 0.64], ["Sm", 0.1085, 0.7185, 0.8757], ["O", 0.4657, 0.6864, 0.7258], ["O", 0.4526, 0.4303, 0.8603], ["Si", 0.578, 0.5237, 0.8843], ["O", 0.8491, 0.1203, 0.7515], ["Si", 0.6273, 0.1812, 0.825], ["Sm", 0.4107, 0.1973, 0.8718], ["O", 0.464, 0.9157, 0.751], ["Si", 0.1129, 0.1928, 0.8353], ["O", 0.7747, 0.8446, 0.918], ["O", 0.1673, 0.8106, 0.9646], ["Sm", 0.4245, 0.3965, 0.8109], ["Sm", 0.521, 0.7981, 0.9263], ["O", 0.5421, 0.1897, 0.7438], ["Sm", 0.3332, 0.3577, 0.9316], ["O", 0.1987, 0.443, 0.695], ["Sm", 0.3126, 0.9864, 0.6736], ["O", 0.9999, 0.5105, 0.8479], ["O", 0.6659, 0.3145, 0.6402], ["Sm", 0.2075, 0.9738, 0.9305], ["O", 0.3194, 0.0428, 0.7758], ["O", 0.5924, 0.0976, 0.7926], ["O", 0.8392, 0.666, 0.6436], ["Si", 0.4361, 0.9175, 0.8685], ["O", 0.498, 0.5995, 0.9016], ["O", 0.6084, 0.3217, 0.8251], ["O", 0.9764, 0.7073, 0.7851], ["Sm", 0.6291, 0.623, 0.7447], ["Sm", 0.5193, 0.6949, 0.6734], ["Si", 0.6256, 0.7179, 0.8093], ["O", 0.0071, 0.8072, 0.8412], ["O", 0.5371, 0.0252, 0.9612], ["Sm", 0.1465, 0.5339, 0.9365], ["O", 0.5136, 0.5015, 0.9641], ["O", 0.8041, 0.1624, 0.6382], ["O", 0.9624, 0.9389, 0.7506], ["Sm", 0.937, 0.8793, 0.6794], ["O", 0.1429, 0.3203, 0.6392], ["O", 0.0115, 0.8173, 0.9061], ["Sm", 0.3079, 0.3164, 0.6696], ["O", 0.721, 0.7036, 0.6971], ["Sm", 0.9765, 0.286, 0.6745], ["O", 0.666, 0.3099, 0.9652], ["Sm", 0.9334, 0.3144, 0.8769], ["O", 0.8185, 0.1669, 0.9653], ["O", 0.6434, 0.8038, 0.7786], ["O", 0.4059, 0.4409, 0.7633], ["Sm", 0.1459, 0.6359, 0.6743], ["Si", 0.3961, 0.7905, 0.7261], ["O", 0.5017, 0.0649, 0.8467], ["O", 0.9475, 0.0851, 0.7016], ["O", 0.5172, 0.0267, 0.6405], ["Si", 0.6867, 0.1785, 0.9496], ["O", 0.9682, 0.5148, 0.9052], ["Si", 0.8263, 0.8419, 0.9506], ["O", 0.2946, 0.6998, 0.9043], ["O", 0.0186, 0.1027, 0.8063], ["O", 0.085, 0.796, 0.6963], ["O", 0.246, 0.1533, 0.834], ["O", 0.8276, 0.695, 0.9638], ["Sm", 0.7871, 0.297, 0.7346], ["O", 0.0136, 0.0144, 0.6405], ["O", 0.9982, 0.1319, 0.8624], ["O", 0.4619, 0.6262, 0.8214], ["Sm", 0.0911, 0.9371, 0.7967], ["O", 0.3422, 0.9652, 0.8905], ["O", 0.5699, 0.9137, 0.8831], ["Sm", 0.7947, 0.5039, 0.9305], ["O", 0.9602, 0.4965, 0.9656], ["O", 0.6782, 0.8435, 0.6421], ["Si", 0.4704, 0.0546, 0.7661], ["O", 0.6617, 0.589, 0.8003], ["O", 0.1759, 0.8242, 0.6403], ["Si", 0.665, 0.1678, 0.6527], ["O", 0.9922, 0.4449, 0.7577], ["O", 0.9288, 0.4578, 0.6972], ["O", 0.9978, 0.4796, 0.6404], ["O", 0.2504, 0.1659, 0.9035], ["O", 0.6866, 0.84, 0.9673], ["O", 0.1955, 0.3663, 0.8304], ["Sm", 0.3562, 0.2379, 0.7376], ["O", 0.3534, 0.6748, 0.9643], ["O", 0.3336, 0.6612, 0.6417], ["O", 0.4065, 0.844, 0.6922]]}, "definitions": "The barrier for holes is the channel's valence edge less the insulator's, and that for electrons is the insulator's conduction edge less the channel's. By our own rule, the glass's valence edge passes over one filled level for every 20 anions, which in oxides usually puts it 0.2 to 0.7 eV under the highest, and with nitrogen can put it further. Its conduction edge passes over up to as many empty levels that are spread over fewer than ten atoms.", "run_times": ["r²SCAN and HSE06 on the channel's crystal in our DFT code (8 atoms): 8 s on 16 vCPUs (Intel Xeon).", "melt, quench and vibrations of the glass with PET-MAD, 6 runs (98 atoms): 965 to 2,039 s each on 4 vCPUs (AMD EPYC, Intel Xeon).", "r²SCAN relaxation of the glass in our DFT code, 6 runs (98 atoms): 148 to 1,023 s each on 16 vCPUs (Intel Xeon).", "levels of the glass in our DFT code, once with HSE06 and twice with dielectric-dependent PBE0, 6 runs (98 atoms): 251 to 638 s each on 16 vCPUs (Intel Xeon).", "melt and quench of the insulator on the channel with PET-MAD, 10 runs (278 atoms): 823 to 2,029 s each on 16 vCPUs (AMD EPYC, Intel Xeon).", "r²SCAN relaxation of the stack in our DFT code, 10 runs (374 atoms): 211 to 710 s each on 16 vCPUs (Intel Xeon)."]}